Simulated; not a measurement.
{"material": "ZrO2 with Y on 6.25% of the cation sites and compensating vacancies on 1.56% of the O sites, with the dopants filling adjacent cation planes in turn, normal to the polar phase's c axis, stress-free", "series": ["ZrO2 with 2 Y on cation sites and 1 anion vacancy, in a cell of 32 formula units, stress-free: the dopants' arrangement changes", "ZrO2 with 2 X on cation sites and 1 anion vacancy, in a cell of 32 formula units, with the dopants filling adjacent cation planes in turn, normal to the polar phase's c axis, stress-free: the element X changes", "ZrO2 with 2n Y on cation sites and n anion vacancies, in a cell of 32 formula units, with the dopants filling adjacent cation planes in turn, normal to the polar phase's c axis, stress-free: the number n changes"], "method": "Plane-wave PAW DFT in our DFT code, with static nuclei, in a neutral periodic cell of 32 formula units, Zr30Y2O63. Structures were searched with the learned potential PET-MAD, which also proposed the steps, and relaxed on r²SCAN+rVV10's forces at the k-point (¼, ¼, ¼). Values in r²SCAN, PBEsol and LDA are each relaxed again in that functional, on its own lattice, and HSE06's are single points on the r²SCAN+rVV10 structures. Energies, gaps and charges are taken on four k-points that include Γ, after a search for lower electronic states, which also tries spin in the main method, and in the others if the gap is narrow. A gap is between the last filled and the first empty level there, a defect's included. The smooth cutoff is centred at 570 eV, or 510 eV in HSE06. The cell's edges are free and its angles held, but for the monoclinic phase's own. The polar phase's long axis is a, its polar and spacer layers alternate along b, and its polar axis is c. Space groups are those of the pure oxides. Each phase was tested for a plateau by relaxing its atoms further, towards 0.001 eV/Å, and then its cell if they moved, and any fall of over 0.5 meV per formula unit was kept. Coordinations are Hoppe's effective ones, with their weighted bond lengths. PET-MAD tried each compensating vacancy or guest anion on each site in turn, separately in each stress-free phase. The search for the tetragonal phase leans against forms in which Hf and Zr lose their eighth bond, and of two searches for a sevenfold phase, one that keeps it whole is preferred to one that half collapses. Two cells' levels are lined up by the mean electrostatic potential at their O atoms. There is no vibrational, surface or interface energy.", "known_errors": ["The checks against measurements give mean differences, for r²SCAN+rVV10 unless another method is named. Our marks were set beforehand. A value's is in brackets, and changes between compositions or stresses have to be within 50% of their size, with 80% going the right way.", "The polar phase's lattice constants, against measured ones of HfO2 with Ce, Y or Zr and of ZrO2: 0.6% off on 16 values (mark 1%). This met our marks.", "The HSE06 gap, against a film of Hf0.5Zr0.5O2: 6% too high on 1 value (mark 10%). This met our marks.", "The tetragonal phase's energy over the monoclinic's at 0 K, against the heats of that change in hot HfO2 and ZrO2: 28% too high on 2 values (mark 30%); the change is 98% off. This missed our marks.", "Whether the dopants with which one lab found a high remanent polarisation (Y, La, Sr, Ba, Nd, Sm and Er) favour polar over monoclinic HfO2, at 6.25%, more than those with a low one (Al, Ga, In, Mg, Co and Ni): 42 of 42 pairs go the right way. This met our marks. The order within either group wasn't tested.", "Which way HfO2's phases move with more Y, Sr, Ba, Mg or Ce, against experiment: 5 of 6 go the right way. This met our marks. The wrong one is Mg's.", "Other dopants weren't checked, nor the effects of vacancies or strain.", "VASP's r²SCAN+rVV10 differs by 6% on 23 energies (of 36 meV per formula unit on average).", "In undoped crystals, on 33 energies (of 47 meV per formula unit on average), the differences from the RPA are 6% for r²SCAN+rVV10, 33% for r²SCAN, 13% for PBEsol, 35% for LDA and 50% for HSE06.", "A doped cell's stress-free phases are searched twice, the second time harder. So a lower form may remain.", "Another quasi-random arrangement of the dopants changed 84 energies between phases by 24% on average, and 28 meV per formula unit at most."], "energy_over_the_polar_phase_meV_per_formula_unit": {"monoclinic (P2₁/c)": {"r²SCAN+rVV10": -25.5, "r²SCAN": -41.8, "PBEsol": -44.5, "LDA": -29.6, "HSE06": -54.9, "methods_agree_on_the_sign": "yes"}, "antipolar orthorhombic (Pbca)": {"r²SCAN+rVV10": -11.7, "r²SCAN": -8.0, "PBEsol": -10.0, "LDA": -10.8, "HSE06": -4.9, "methods_agree_on_the_sign": "yes"}, "tetragonal (P4₂/nmc)": {"r²SCAN+rVV10": -2.7, "r²SCAN": 3.6, "PBEsol": -2.5, "LDA": -21.0, "HSE06": 4.8, "methods_agree_on_the_sign": "no"}}, "lowest_of_these": {"r²SCAN+rVV10": "monoclinic", "r²SCAN": "monoclinic", "PBEsol": "monoclinic", "LDA": "monoclinic", "HSE06": "monoclinic"}, "changes": {"from": "ZrO2 with Y on 6.25% of the cation sites and compensating vacancies on 1.56% of the O sites, stress-free", "the polar phase's own energy, in meV per formula unit": {"r²SCAN+rVV10": -0.6, "r²SCAN": -0.3, "PBEsol": -0.2, "LDA": -2.1, "HSE06": -1.1, "methods_agree_on_the_sign": "too close to tell"}, "the monoclinic (P2₁/c) phase's energy over the polar phase's, in meV per formula unit": {"r²SCAN+rVV10": -0.2, "r²SCAN": 0.5, "PBEsol": -0.7, "LDA": -0.4, "HSE06": 2.0, "methods_agree_on_the_sign": "too close to tell"}, "the antipolar orthorhombic (Pbca) phase's energy over the polar phase's, in meV per formula unit": {"r²SCAN+rVV10": -3.0, "r²SCAN": -2.8, "PBEsol": -3.5, "LDA": -2.5, "HSE06": -2.2, "methods_agree_on_the_sign": "yes"}, "the tetragonal (P4₂/nmc) phase's energy over the polar phase's, in meV per formula unit": {"r²SCAN+rVV10": 0.1, "r²SCAN": -0.3, "PBEsol": -0.1, "LDA": 1.9, "HSE06": 0.4, "methods_agree_on_the_sign": "too close to tell"}, "the polar phase's gap, in eV": {"r²SCAN+rVV10": 0.32, "r²SCAN": 0.26, "PBEsol": 0.25, "LDA": 0.33, "HSE06": 0.33, "methods_agree_on_the_sign": "yes"}, "the polar phase's last filled and first empty levels, in eV": {"HSE06": [0.0, 0.33]}}, "phases": {"polar orthorhombic (Pca2₁)": {"search": "PET-MAD relaxed 91 starts, of which 91 kept this phase, and r²SCAN+rVV10 refined 18.", "r²SCAN+rVV10": {"a_b_c_A": [5.262, 5.084, 5.118], "volume_per_cation_site_A3": 34.23, "by_element": {"Y": {"coordination": 6.6, "bond_A": 2.273, "bader_charge_e": 2.24}, "Zr": {"coordination": 6.6, "bond_A": 2.144, "bader_charge_e": 2.69}, "O": {"coordination": 3.4, "bond_A": 2.149, "bader_charge_e": -1.35}}, "mean_anion_shifts_from_fluorite_A": {"tetragonal_along_a": 0.326, "polar_along_c": 0.242, "antipolar_along_c": 0.231}, "rms_shift_from_the_pure_phase_A": 0.15}, "r²SCAN": {"a_b_c_A": [5.279, 5.094, 5.13]}, "PBEsol": {"a_b_c_A": [5.247, 5.073, 5.105]}, "LDA": {"a_b_c_A": [5.199, 5.04, 5.066]}, "gap_eV": {"r²SCAN+rVV10": 4.05, "r²SCAN": 4.07, "PBEsol": 3.59, "LDA": 3.64, "HSE06": 5.16}, "lowest_sites_found": [{"what": "anion vacancy", "bonded_sites": ["Y", "Zr", "Zr"], "nearest_dopant_A": 2.0}]}, "monoclinic (P2₁/c)": {"search": "PET-MAD relaxed 91 starts, of which 91 kept this phase, and r²SCAN+rVV10 refined 12.", "r²SCAN+rVV10": {"a_b_c_A": [5.32, 5.16, 5.234], "angles_deg": [90.0, 90.0, 99.4], "volume_per_cation_site_A3": 35.44, "by_element": {"Y": {"coordination": 5.9, "bond_A": 2.214, "bader_charge_e": 2.21}, "Zr": {"coordination": 6.7, "bond_A": 2.143, "bader_charge_e": 2.68}, "O": {"coordination": 3.4, "bond_A": 2.147, "bader_charge_e": -1.35}}}, "r²SCAN": {"a_b_c_A": [5.35, 5.181, 5.231], "angles_deg": [90.0, 90.0, 99.5]}, "PBEsol": {"a_b_c_A": [5.317, 5.156, 5.217], "angles_deg": [90.0, 90.0, 99.8]}, "LDA": {"a_b_c_A": [5.265, 5.116, 5.186], "angles_deg": [90.0, 90.0, 99.7]}, "gap_eV": {"r²SCAN+rVV10": 4.02, "r²SCAN": 4.1, "PBEsol": 3.62, "LDA": 3.56, "HSE06": 5.14}, "last_filled_and_first_empty_levels'_shifts_from_the_polar_phase_eV": {"HSE06": [-0.02, -0.04]}, "lowest_sites_found": [{"what": "anion vacancy", "bonded_sites": ["Y", "Y", "Zr"], "nearest_dopant_A": 2.1}]}, "antipolar orthorhombic (Pbca)": {"search": "PET-MAD relaxed 91 starts, of which 91 kept this phase, and r²SCAN+rVV10 refined 18.", "r²SCAN+rVV10": {"a_b_c_A": [5.268, 5.05, 5.11], "volume_per_cation_site_A3": 33.99, "by_element": {"Y": {"coordination": 5.9, "bond_A": 2.233, "bader_charge_e": 2.22}, "Zr": {"coordination": 6.8, "bond_A": 2.149, "bader_charge_e": 2.69}, "O": {"coordination": 3.4, "bond_A": 2.151, "bader_charge_e": -1.35}}}, "r²SCAN": {"a_b_c_A": [5.277, 5.063, 5.125]}, "PBEsol": {"a_b_c_A": [5.255, 5.039, 5.098]}, "LDA": {"a_b_c_A": [5.217, 5.004, 5.057]}, "gap_eV": {"r²SCAN+rVV10": 3.79, "r²SCAN": 3.88, "PBEsol": 3.42, "LDA": 3.38, "HSE06": 4.92}, "last_filled_and_first_empty_levels'_shifts_from_the_polar_phase_eV": {"HSE06": [-0.1, -0.34]}, "lowest_sites_found": [{"what": "anion vacancy", "bonded_sites": ["Y", "Y", "Zr"], "nearest_dopant_A": 2.0}]}, "tetragonal (P4₂/nmc)": {"search": "PET-MAD relaxed 91 starts, of which 91 kept this phase, and r²SCAN+rVV10 refined 15.", "r²SCAN+rVV10": {"a_b_c_A": [5.185, 5.101, 5.097], "volume_per_cation_site_A3": 33.7, "by_element": {"Y": {"coordination": 7.7, "bond_A": 2.318, "bader_charge_e": 2.26}, "Zr": {"coordination": 6.8, "bond_A": 2.159, "bader_charge_e": 2.69}, "O": {"coordination": 3.4, "bond_A": 2.166, "bader_charge_e": -1.35}}, "rms_shift_from_the_pure_phase_A": 0.12, "share_of_Hf_and_Zr_with_eight_bonds_of_those_that_vacancies_allow": 0.95}, "r²SCAN": {"a_b_c_A": [5.21, 5.112, 5.108]}, "PBEsol": {"a_b_c_A": [5.162, 5.088, 5.083]}, "LDA": {"a_b_c_A": [5.097, 5.052, 5.045]}, "gap_eV": {"r²SCAN+rVV10": 4.45, "r²SCAN": 4.46, "PBEsol": 3.91, "LDA": 3.87, "HSE06": 5.57}, "last_filled_and_first_empty_levels'_shifts_from_the_polar_phase_eV": {"HSE06": [-0.12, 0.3]}, "lowest_sites_found": [{"what": "anion vacancy", "bonded_sites": ["Zr", "Zr", "Zr", "Zr"], "nearest_dopant_A": 4.2}]}, "non-polar orthorhombic (Pbcn)": {"search": "PET-MAD relaxed 155 starts, of which 13 kept this phase, and r²SCAN+rVV10 refined 5.", "not_found": "In r²SCAN+rVV10 it relaxed to a structure nearer to the tetragonal phase. It ended 0.10 Å rms from the pure tetragonal phase, with 0 atoms over 0.7 Å from its sites, and 5% of the way to the monoclinic phase. That end lies at +3.8 meV per formula unit from the polar phase."}}, "r²SCAN+rVV10_structure_of_the_polar_phase": {"cell_A": [[10.524, 0.0, 0.0], [0.0, 10.168, 0.0], [0.0, 0.0, 10.235]], "fractional_positions": {"Y": "0.0079 0.0035 0.0004; 0.7587 0.7399 0.0086", "Zr": "0.0166 0.0047 0.4994; 0.9868 0.2434 0.2501; 0.9873 0.2458 0.7535; 0.0143 0.5118 0.9979; 0.0171 0.5086 0.4989; 0.9893 0.7414 0.2494; 0.9767 0.7430 0.7456; 0.2339 0.0102 0.2516; 0.2345 0.0081 0.7491; 0.2585 0.2446 0.9995; 0.2664 0.2418 0.5032; 0.2356 0.5082 0.2493; 0.2344 0.5095 0.7480; 0.2669 0.7427 0.9976; 0.2670 0.7417 0.4988; 0.4959 0.0103 0.0113; 0.5177 0.0061 0.5029; 0.4845 0.2442 0.2543; 0.4886 0.2382 0.7549; 0.5125 0.5056 0.9995; 0.5159 0.5074 0.5003; 0.4885 0.7402 0.2462; 0.4870 0.7403 0.7447; 0.7382 0.0108 0.2483; 0.7530 0.0092 0.7407; 0.7625 0.2429 0.0046; 0.7673 0.2435 0.5000; 0.7350 0.5052 0.2512; 0.7356 0.5075 0.7489; 0.7658 0.7397 0.4913", "O": "0.1348 0.1470 0.1299; 0.1152 0.1419 0.3769; 0.1375 0.1422 0.6248; 0.1174 0.1489 0.8729; 0.0679 0.4109 0.1787; 0.1841 0.4077 0.4291; 0.0692 0.4106 0.6774; 0.1834 0.4137 0.9274; 0.1394 0.6440 0.1235; 0.1181 0.6422 0.3754; 0.1361 0.6443 0.6239; 0.1110 0.6496 0.8744; 0.0853 0.8993 0.1803; 0.1851 0.9081 0.4288; 0.0701 0.9073 0.6762; 0.1846 0.9019 0.9187; 0.3799 0.1127 0.1315; 0.3660 0.1065 0.3810; 0.3911 0.1072 0.6301; 0.3598 0.1075 0.8797; 0.3186 0.3450 0.1776; 0.4323 0.3429 0.4285; 0.3203 0.3403 0.6819; 0.4339 0.3358 0.9300; 0.3852 0.6088 0.1247; 0.3676 0.6090 0.3729; 0.3849 0.6053 0.6236; 0.3633 0.6082 0.8744; 0.3374 0.8553 0.1639; 0.4349 0.8439 0.4210; 0.3248 0.8448 0.6714; 0.4457 0.8423 0.9195; 0.6281 0.1409 0.1280; 0.6152 0.1413 0.3785; 0.6418 0.1427 0.6286; 0.6143 0.1039 0.8796; 0.5692 0.4011 0.1739; 0.6815 0.4062 0.4258; 0.5678 0.4042 0.6758; 0.6773 0.3997 0.9203; 0.6283 0.6295 0.1314; 0.6154 0.6412 0.3757; 0.6373 0.6408 0.6234; 0.6109 0.6378 0.8726; 0.5935 0.8901 0.1446; 0.6791 0.9034 0.4140; 0.5811 0.9032 0.6785; 0.8788 0.1151 0.1298; 0.8659 0.1062 0.3784; 0.8904 0.1097 0.6262; 0.8564 0.1246 0.8708; 0.8186 0.3443 0.1772; 0.9335 0.3425 0.4271; 0.8205 0.3453 0.6738; 0.9328 0.3449 0.9310; 0.8861 0.6084 0.1261; 0.8671 0.6047 0.3734; 0.8849 0.6090 0.6218; 0.8688 0.6039 0.8711; 0.8391 0.8567 0.1731; 0.9358 0.8401 0.4214; 0.8240 0.8495 0.6486; 0.8780 0.8698 0.8844"}}, "run_times": ["one phase's search with PET-MAD, and its r²SCAN+rVV10 relaxations in our DFT code, 10 runs (95 atoms): 489 to 1,913 s each on 8 vCPUs (AMD EPYC, Intel Xeon).", "tighter r²SCAN+rVV10 relaxations of the phases in our DFT code, 4 runs (95 atoms): 48 to 224 s each on 8 vCPUs (AMD EPYC, Intel Xeon).", "r²SCAN+rVV10 single points in our DFT code, with a search for lower electronic states and Bader charges (95 atoms): 1,249 s on 16 vCPUs (AMD EPYC).", "the phases, bands and saddle relaxed again in r²SCAN, in our DFT code, with steps from PET-MAD (95 atoms): 1,061 s on 8 vCPUs (AMD EPYC).", "tighter r²SCAN relaxations of the phases in our DFT code (95 atoms): 206 s on 8 vCPUs (AMD EPYC).", "r²SCAN single points in our DFT code, with a search for lower electronic states (95 atoms): 873 s on 16 vCPUs (Intel Xeon).", "the phases, bands and saddle relaxed again in PBEsol, in our DFT code, with steps from PET-MAD (95 atoms): 993 s on 8 vCPUs (Intel Xeon).", "tighter PBEsol relaxations of the phases in our DFT code (95 atoms): 141 s on 8 vCPUs (AMD EPYC).", "PBEsol single points in our DFT code, with a search for lower electronic states (95 atoms): 134 s on 16 vCPUs (AMD EPYC).", "the phases, bands and saddle relaxed again in LDA, in our DFT code, with steps from PET-MAD (95 atoms): 1,025 s on 8 vCPUs (AMD EPYC).", "tighter LDA relaxations of the phases in our DFT code (95 atoms): 260 s on 8 vCPUs (Intel Xeon).", "LDA single points in our DFT code, with a search for lower electronic states (95 atoms): 84 s on 16 vCPUs (Intel Xeon).", "HSE06 single points in our DFT code, with a search for lower electronic states (95 atoms): 1,942 s on 16 vCPUs (AMD EPYC)."]}